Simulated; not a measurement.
{"formula": "PbTiO3", "space_group": "C2/m", "property": "effective masses", "method": {"name": "r²SCAN+rVV10 without spin–orbit coupling or phonons, as the bare bands' conductivity masses, averaged over each edge's carriers at 300 K", "program": "The DFT code and BoltzTraP2 26.3.1"}, "notes": ["The layers lie in the ab plane.", "By the lengths of its bonds it only just counts as layered, so the mass within its layers needn't be that of separate sheets.", "A carrier's mass is the harmonic mean over directions.", "The distance to the next band is the least at one k-point, among the states within 0.1 eV of the edge.", "Spin–orbit coupling on its heavy atoms can change the masses markedly.", "Coordinates of k are in the reciprocal axes of the conventional cell.", "The remaining notes are on the crystal's structure and ground state.", "The gap in r²SCAN+rVV10 is typically 20 to 30% too narrow, by our tests."], "caution": "Some of these results are doubtful; see the notes after them.", "structure": {"cell": {"a": 10.094, "b": 3.822, "c": 7.17, "beta": 98.97}, "sites": [["Pb", "4i", 0.1122, 0, 0.3585], ["Ti", "4i", 0.3642, 0, 0.0884], ["O", "4i", 0.1664, 0, 0.9621], ["O", "4i", 0.3317, 0, 0.3319], ["O", "4i", 0.4427, 0, 0.8319]], "relaxed_in": "r²SCAN+rVV10", "starting_structure": "a calculated one from the Alexandria database"}, "values": {"electron_mass_mₑ": 5.8, "electron_masses_by_direction_mₑ": {"along b": 3.5, "at 14° from a": 7.5, "at 14° from the normal to the ab plane": 10}, "electron_mass_within_layers_mₑ": 4.8, "electron_density_of_states_mass_mₑ": 11, "effective_density_of_conduction_states_at_300_K_per_cm3": 9.7e+20, "conduction_bottom_at": "near k = (0.97, 0.24, 0.01)", "distance_to_the_next_conduction_band_eV": 0.04, "hole_mass_mₑ": 2.8, "hole_masses_by_direction_mₑ": {"along b": 1.5, "at 11° from [10−1]": 3.2, "at 9° from [101]": 13}, "hole_mass_within_layers_mₑ": 2.3, "hole_density_of_states_mass_mₑ": 8.8, "effective_density_of_valence_states_at_300_K_per_cm3": 6.5e+20, "valence_top_at": "near k = (0.26, 0.48, 0.37)", "distance_to_the_next_valence_band_eV": 0.31}, "ground_state": {"method": "r²SCAN+rVV10", "program": "dft", "energy_above_hull_meV_per_atom": 66, "magnetic_order": "none"}, "notes_on_the_results": {"notes": ["HSE06 puts the conduction bottom at zone-boundary point k = (1, 0, −0.5), so the electrons' masses may differ from these.", "HSE06 puts the valence top near k = (0, 0.46, 0), so the holes' masses may differ from these.", "The remaining notes are on the crystal's structure and ground state.", "The crystal lies 66 meV per atom above another structure of this formula, a measured one (COD 2107521) in space group P4mm."], "on_the_method": {"known_error": "We have no test on bands as narrow as its electrons', whose masses depend strongly on the functional, and whose real carriers often hop as small polarons."}}, "run_times": {"this_property": ["r²SCAN+rVV10 single point with band energies, 5 runs (10 atoms, 72 k-points): from 8 s (bands at 124 k-points) to 10 s (bands at 294 k-points) on 16 vCPUs (AMD EPYC), summing to 44 s.", "r²SCAN+rVV10 single point with band energies (10 atoms, 72 k-points, bands at 2 k-points): 6 s on 4 vCPUs (AMD EPYC).", "BoltzTraP2, band interpolation and Boltzmann transport (10 atoms, 6 bands, 649 irreducible k-points): 11 s on 4 vCPUs (Intel Xeon).", "Together these used 13 vCPU-minutes."]}}